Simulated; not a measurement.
{"formula": "Y2ZnSi3", "space_group": "Imm2", "property": "electric field gradients and quadrupole couplings", "method": {"name": "r²SCAN", "program": "dft", "known_error": "In our tests on 74 crystals, 83 quadrupole couplings of various elements lay typically 10% from the measured ones, and within 25% four times in five, though small ones can be far off."}, "notes": ["The gradients are for atoms at rest. Vzz is the tensor's principal value of largest size. A coupling is the size of eQVzz/h, for the isotope's tabulated quadrupole moment Q (Stone, IAEA, INDC(NDS)-0833, 2021). A site's number counts its element's sites in the structure's order."], "caution": "Some of these results are doubtful; see the notes after them.", "values": {"sites": {"Y1": {"Vzz_1e21_V_per_m2": -1.85, "asymmetry": 0.47}, "Y2": {"Vzz_1e21_V_per_m2": -1.47, "asymmetry": 0.84}, "Zn": {"Vzz_1e21_V_per_m2": 0.97, "asymmetry": 0.41, "Vzz_axis": "along a", "isotope": "67Zn", "quadrupole_coupling_size_MHz": 2.85, "highest_NQR_line_MHz": 0.829}, "Si1": {"Vzz_1e21_V_per_m2": 2.51, "asymmetry": 0.03}, "Si2": {"Vzz_1e21_V_per_m2": 1.64, "asymmetry": 0.25}, "Si3": {"Vzz_1e21_V_per_m2": 2.11, "asymmetry": 0.71}}}, "structure": {"cell": {"a": 4.079, "b": 4.079, "c": 13.797}, "sites": [["Y", "2a", 0, 0, 0], ["Y", "2b", 0, 0.5, 0.2584], ["Zn", "2a", 0, 0, 0.5899], ["Si", "2a", 0, 0, 0.422], ["Si", "2b", 0, 0.5, 0.6713], ["Si", "2b", 0, 0.5, 0.8383]], "relaxed_in": "r²SCAN", "starting_structure": "a calculated one from the Alexandria database"}, "ground_state": {"method": "r²SCAN", "program": "dft", "energy_above_hull_meV_per_atom": 0, "magnetic_order": "none"}, "notes_on_the_results": {"notes": ["At Y1, Y2, Si1, Si2 and Si3, a coarser mesh of k-points may change the gradient by up to a quarter, or by 0.04 × 10²¹ V/m² where it is small.", "Where the asymmetry is near 1, Vzz's sign and axis say little."]}, "run_times": {"this_property": ["r²SCAN single point with electric field gradients, 2 runs (6 atoms): 16 s (1,728 k-points) and 20 s (3,456 k-points) on 16 vCPUs (AMD EPYC)."]}}